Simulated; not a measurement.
{"formula": "HfTa6Mo2", "space_group": "C2/m", "property": "plasma frequency and Fermi velocity", "method": {"name": "r²SCAN", "program": "The DFT code and BoltzTraP2 26.3.1", "known_error": "In our tests on 28 metals, its plasma frequencies missed the measured ones by 13% in the median and were mostly too high, most of all in the magnets Fe and FeSn, at 1.7 and 2.6 times the measured."}, "notes": ["BoltzTraP2 interpolated the bands from 2737 irreducible k-points. The sums over the Fermi surface are at 300 K, without spin–orbit coupling. The plasma frequency is Drude's, unscreened. All electrons are taken to have one mean free path λ, which isn't calculated. Correlations that make electrons heavier are left out."], "values": {"plasma_frequency_eV": 5.06, "rms_fermi_velocity_1e5_m_per_s": 4.32, "resistivity_times_mean_free_path_1e-16_ohm_m2": 8.71, "lowest_plasma_frequency_eV": 3.62, "highest_plasma_frequency_eV": 6.82, "resistivity_times_mean_free_path_along_best_axis_1e-16_ohm_m2": 4.87, "resistivity_times_mean_free_path_along_worst_axis_1e-16_ohm_m2": 16.1}, "structure": {"cell": {"a": 10.448, "b": 3.252, "c": 9.979, "beta": 108.66}, "sites": [["Hf", "2a", 0, 0, 0], ["Ta", "4i", 0.0091, 0, 0.3324], ["Ta", "4i", 0.3212, 0, 0.1196], ["Ta", "4i", 0.3309, 0, 0.4357], ["Mo", "4i", 0.3311, 0, 0.7718]], "relaxed_in": "r²SCAN", "starting_structure": "a calculated one from the Alexandria database"}, "ground_state": {"method": "r²SCAN", "program": "dft", "energy_above_hull_meV_per_atom": 27, "magnetic_order": "none"}, "notes_on_the_results": {"notes": ["The plasma frequency is 6.82 eV along b, 4.16 normal to the ab plane and 3.62 along a, with a root mean square of 5.06. On their own k-mesh, these sums have 0.94 states per eV and atom at the Fermi level.", "The resistivity times λ is 4.87 × 10⁻¹⁶ Ω m² along b, 13.0 at 4° from the normal to the ab plane and 16.1 at 4° from a, with a harmonic mean of 8.71."]}, "run_times": {"this_property": ["r²SCAN single point with band energies, 8 runs (9 atoms, 288 k-points): from 11 s (bands at 320 k-points) to 32 s (bands at 1,368 k-points) on 16 vCPUs (AMD EPYC), summing to 2.7 min.", "BoltzTraP2, band interpolation and Boltzmann transport, 4 runs (9 atoms): from 7 s (11 bands, 132 irreducible k-points) to 43 s (12 bands, 2,737 irreducible k-points) on 4 vCPUs (AMD EPYC), summing to 66 s.", "Together these used 48 vCPU-minutes."]}}